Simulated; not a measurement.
{"formula": "MgGeO3", "space_group": "Cmcm", "property": "point defect", "of": {"defect": "Cr on Mg's site"}, "method": {"name": "HSE06 supercell at one k-point, with the atoms held where r²SCAN left them after a search in PBEsol, and corrected for its size", "program": "VASP 6.6.1, with our DFT code for the band gap and the permittivities, and pydefect 0.10.1 for the correction", "known_error": "Twelve levels of V to Ni in five semiconductors, none an oxide or halide, lay 0.2 eV too near the valence band on average and up to 0.75."}, "notes": ["Charges from +4 to 0 were calculated, in a supercell of 120 atoms whose images lie 10.9 Å apart. There, at one mean-value k-point, away from Γ, VASP relaxed 36 defect structures with PBEsol, and then, with r²SCAN, the best at each charge that the defect held. A relaxation stops, often at its first step in the second functional, once it is predicted to gain under 4 meV more in the first or 8 meV in the second, and that gain is counted. One that runs out of steps may have up to 50 meV left. The size correction (after Kumagai and Oba) uses a static permittivity of 11 to 36 by axis.", "Only the nearest neighbours are listed, so longer bonds may be left out.", "The remaining notes are on the crystal's structure and ground state.", "The gap in r²SCAN is typically 20 to 30% too narrow, by our tests."], "caution": "Some of these results are doubtful; see the notes after them.", "structure": {"cell": {"a": 2.809, "b": 9.342, "c": 6.931}, "sites": [["Mg", "4c", 0, 0.26, 0.25], ["Ge", "4a", 0, 0, 0], ["O", "4c", 0, 0.9169, 0.25], ["O", "8f", 0, 0.3691, 0.5599]], "relaxed_in": "r²SCAN", "starting_structure": "a calculated one from the Materials Project"}, "values": {"host_band_gap_eV": 4.73, "stable_charges": [2, 1, 0], "further_charges_may_be_stable": true, "transition_levels": [{"charges": "+2/+1", "above_valence_band_eV": 0.4, "below_conduction_band_eV": 4.33}, {"charges": "+1/0", "above_valence_band_eV": 3.55, "below_conduction_band_eV": 1.18}]}, "ground_state": {"method": "r²SCAN", "program": "our DFT code", "energy_above_hull_meV_per_atom": 140, "magnetic_order": "none"}, "notes_on_the_results": {"notes": ["VASP then ran HSE06 on six of the defect's structures and on the perfect cell, with the atoms held. Those are the states that were stable in r²SCAN or might become so, with any other spin that lay lowest in PBEsol but that neither of the two could hold, and the hybrid hasn't tested any other charge. The valence-band top is the perfect cell's highest level, moved by r²SCAN's step from its k-point to the true top, and the gap of 4.7 eV is HSE06's by our DFT code.", "As the Fermi level rises through the gap, the defect's charge goes from +2 to +1, then 0. (+2/+1) lies 0.40 eV above the valence-band top and 4.33 eV below the conduction-band bottom. (+1/0) lies 3.55 eV above the valence-band top and 1.18 eV below the conduction-band bottom. No negative state was found to be stable in the gap.", "Counting from the valence-band top, the study from r²SCAN's energies, in the same gap, has (+3/+2) at 0.49 eV; (+2/+1) at 0.98 eV; (+1/0) at 3.94 eV.", "At a charge of +2, with two unpaired electrons and 84% of the atoms' spin on one Cr, it has 7 O at 1.84 to 2.46 Å, where Mg had 8 O at 2.03 to 2.38 Å (of which 1 O is now 2.48 Å away). At a charge of +1, with three unpaired electrons and 95% of the atoms' spin on one Cr, it has 5 O at 1.94 to 2.07 Å, where Mg had 8 O at 2.03 to 2.38 Å (of which 3 O are now 2.59 to 2.76 Å away), and lies 0.4 Å off the site. At a charge of 0, with four unpaired electrons and 96% of the atoms' spin on one Cr, it has 7 O at 2.02 to 2.46 Å, where Mg had 8 O at 2.03 to 2.38 Å (of which 1 O is now 2.63 Å away).", "At a charge of +2 and 0 at least one starting structure didn't settle, or rearranged the whole cell, and is left out. Where Cr has a partly filled d or f shell, its levels are less sure, since its structures and spins come from semilocal functionals, and a hybrid too can misplace such a shell. No run was made at a negative charge, since the search stops where PBEsol shows no level of the defect's own for more electrons, so such a state isn't ruled out.", "In the study in r²SCAN, the last hole at a charge of +2 is bound hardly more deeply, if at all, than one that traps itself in the perfect crystal, which gains 0.98 eV with its self-interaction avoided. So it may belong or pass to the host, and that charge may not be stable. HSE06 often makes so wide a gap too narrow, by a few tenths of an eV or, in the widest, by over 2 eV, so levels may lie further from one edge or both than is given, and one just inside the true gap may be missed.", "The remaining notes are on the crystal's structure and ground state.", "The crystal lies 140 meV per atom above another structure of this formula, a measured one (COD 9000963) in space group C2/c."]}, "run_times": {"this_property": ["Our DFT code, r²SCAN single point (10 atoms, 120 k-points): 8 s on 4 vCPUs (AMD EPYC).", "Our DFT code, HSE06 single point with band energies (10 atoms, 81 k-points, bands at 4 k-points): 24 s on 16 vCPUs (AMD EPYC).", "Our DFT code, r²SCAN single point with band energies (10 atoms, 300 k-points, bands at 4 k-points): 18 s on 4 vCPUs (AMD EPYC).", "Our DFT code, r²SCAN DFPT Γ-point phonons, permittivity and Born charges with their ground state (10 atoms, 120 k-points, further k-points of its own for the field's response): 12 s on 16 vCPUs (AMD EPYC).", "pydefect, finite-size charge corrections, 31 runs: 2 to 4 s each on 4 vCPUs, summing to 86 s.", "Its runs, timed or not, include those on the perfect crystal, and the semilocal search for the defect's structures."]}}